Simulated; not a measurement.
{"formula": "Ba4CoOs2O12", "space_group": "R-3m", "property": "magnetocrystalline anisotropy and orbital moments", "method": {"name": "r²SCAN with spin–orbit coupling, by second variation with a local stand-in for r²SCAN's exchange–correlation kernel in the spins' response", "program": "dft", "known_error": "On 20 ferromagnetic metals in our tests, given their measured structures and orders, it had the measured easy direction for 15 and the anisotropy constant within a factor of two for 10, but another order can reverse its sign."}, "notes": ["These values belong to the calculated collinear order, which may well not be the real one, and another order would have others.", "The finest k-mesh has 1,568 points, with 146 empty bands and a smearing of 0.1 eV.", "In the calculated order, spins are opposed in all of the Co–Os pairs at 4.06 Å and in none of the Os–Os pairs at 4.49 Å. The real crystal's pattern can be another.", "An element's sites are numbered as they come in the structure.", "The remaining notes are on the crystal's structure and ground state.", "The magnetic orders were compared without spin–orbit coupling, which is strong on Os, and can change which is lowest.", "r²SCAN+U can choose the wrong magnetic order, or give one to a crystal that really has none."], "caution": "The crystal's structure or ground state is in some doubt; see the notes after the results.", "values": {"anisotropy_constant_MJ_per_m3": null}, "structure": {"cell": {"a": 5.706, "c": 27.676}, "sites": [["Ba", "6c", 0, 0, 0.1309], ["Ba", "6c", 0, 0, 0.2914], ["Co", "3a", 0, 0, 0], ["Os", "6c", 0, 0, 0.4189], ["O", "18h", 0.1566, 0.8434, 0.4548], ["O", "18h", 0.1582, 0.8418, 0.6229]], "relaxed_in": "r²SCAN+U (U = 2.3 eV on Co)", "starting_structure": "a calculated one from the Open Quantum Materials Database"}, "ground_state": {"method": "r²SCAN+U", "program": "dft", "energy_above_hull_meV_per_atom": 0, "magnetic_order": "ferrimagnetic", "kind_of_order_is_decided_in_this_method": false}, "notes_on_the_results": {"notes": ["None of the figures below is given as a value, since it is an oxide or a halide that comes out as a metal, which is often false and then spoils the anisotropy.", "Spin–orbit coupling is added to the collinear state by second variation. In r²SCAN the spin moments within atomic spheres are Co 2.64, Os −0.42, O1 −0.06, O2 0.04 μB. This calculation leaves out the U, so its moments and gap differ from the ground state's. The magnetic atoms are taken to be those of Co and Os.", "The spins come out lying in the plane at right angles to c. Along c they cost 1.23 meV per magnetic atom more, so K = −2.27 MJ/m³, to within about 0.38 from the k-points and their smearing.", "Orbital moments within atomic spheres, in second variation, with the spins along c and then along a, and positive where parallel to the atom's spin: Co 0.127 and 0.122; Os −0.145 and −0.169; O1 −0.006 and −0.008; O2 0.006 and 0.003 μB.", "The remaining notes are on the crystal's structure and ground state.", "The magnetic order is undecided, since the lowest states are too close to rank with confidence.", "The Co and Os ions lie on a symmetry axis and, by a rough count from the net moment, may have their d level partly filled. Uniform strains that split it led to no clearly lower state, but only parallel spins, which gained nothing by it, were started from a Jahn–Teller distortion that alternates from ion to ion. So r²SCAN+U could have missed a gap that needs such a distortion, or an order of the orbitals or charges.", "The crystal comes out as a metal with its U, which suits insulators: a U favours moments, and an order of charges or orbitals that would open a gap can be missed."]}, "run_times": {"this_property": ["r²SCAN single point with force-theorem magnetic anisotropy, 2 runs (19 atoms, 196 k-points, spin-polarised): 1.8 min and 4.2 min (1,568-point k-mesh for the non-self-consistent bands) on 16 vCPUs (Intel Xeon).", "pymatgen, Ewald sums of magnetic dipoles: 1 s on 4 vCPUs (AMD EPYC).", "Together these used 96 vCPU-minutes."]}}